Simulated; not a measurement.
{"formula": "Mg2HfPd3", "space_group": "P4/mmm", "property": "relaxed structure and formation energy", "method": {"name": "r²SCAN", "program": "dft", "known_error": "On alloys and other crystals with few anions or none in our tests, it missed measured formation enthalpies by 0.05 eV per atom and volumes by 1.5% on average. Its competing phases and elements may have used one too. Put on one zero, their energies agreed within 0.13 meV per atom in nine of ten, but about one magnetic run in fifty ended in another state."}, "notes": ["A learned potential took the relaxation's first steps, and DFT finished it. No distortion of lower symmetry was looked for, except any that an order of spins or orbitals brings, so the crystal may be unstable against one.", "The values with spin–orbit coupling rest on a further run, with no atom moved. All the others leave it out.", "The hull is built from a list of measured and predicted phases of these elements, in the same method. Most of those were relaxed by a learned potential and then loosely by DFT, which in a few left the potential's cell as it was.", "In our tests the cohesive energies of 22 transition metals missed by 0.4 eV per atom on average, and a compound carries its elements' errors in proportion.", "The states at the Fermi level are averaged over about 0.1 eV.", "A label such as Pd1 counts that element's sites, in the structure's order.", "The formation energy is relative to hcp Mg, hcp Hf and fcc Pd (ferromagnetic in r²SCAN, unlike the real metal; the moments lower that metal by about 10 meV per Pd atom)."], "structure": {"cell": {"a": 3.251, "c": 9.553}, "sites": [["Mg", "2g", 0, 0, 0.3408], ["Hf", "1a", 0, 0, 0], ["Pd", "1d", 0.5, 0.5, 0.5], ["Pd", "2h", 0.5, 0.5, 0.1663]], "relaxed_in": "r²SCAN", "before_relaxation": {"source": "a calculated one from the Alexandria database", "space_group": "P4/mmm", "cell": {"a": 3.197, "c": 9.987}, "sites": [["Mg", "2g", 0, 0, 0.3421], ["Hf", "1a", 0, 0, 0], ["Pd", "1d", 0.5, 0.5, 0.5], ["Pd", "2h", 0.5, 0.5, 0.1705]]}}, "values": {"formation_energy_eV_per_atom": -0.701, "energy_above_hull_meV_per_atom": 18, "cohesive_energy_eV_per_atom": 4.38, "band_gap_eV": 0.0, "states_at_fermi_level_per_eV_per_atom": 0.47, "unenhanced_sommerfeld_coefficient_mJ_per_K2_per_mol_of_atoms": 1.12, "density_g_per_cm3": 8.98, "volume_Å3_per_atom": 16.83, "magnetic_order": "none", "formation_energy_with_spin_orbit_eV_per_atom": -0.7, "band_gap_with_spin_orbit_eV": 0.0, "states_at_fermi_level_with_spin_orbit_per_eV_per_atom": 0.47, "dimensions_of_bonding": 3, "is_polar": false, "nearest_neighbours_Å": {"Mg–Pd": 2.76, "Hf–Pd": 2.79}, "neighbours": {"Mg": "8 Pd (4 at 2.76 and 4 at 2.84 Å), 5 Mg (1 at 3.04 and 4 at 3.25 Å) and 1 Hf at 3.26 Å", "Hf": "8 Pd at 2.79 Å, 4 Hf at 3.25 Å and 2 Mg at 3.26 Å", "Pd1": "8 Mg at 2.76 Å and 6 Pd (2 at 3.19 and 4 at 3.25 Å)", "Pd2": "4 Hf at 2.79 Å, 4 Mg at 2.84 Å and 6 Pd (1 at 3.18, 1 at 3.19 and 4 at 3.25 Å)"}, "lowest_mixture_of_other_formulas": [{"formula": "Mg5HfPd6", "space_group": "Immm", "share_of_atoms": 0.5, "formation_energy_eV_per_atom": -0.721, "structure_is_from": "Alexandria"}, {"formula": "MgHfPd2", "space_group": "Fm-3m", "share_of_atoms": 0.5, "formation_energy_eV_per_atom": -0.71, "structure_is_from": "the Materials Project"}], "energy_above_that_mixture_meV_per_atom": 14}, "notes_on_the_results": {"notes": ["The crystal lies 18 meV per atom above another structure of this formula, one built by analogy with a form of Mg₂Pd₃Zn, in space group Cmmm. That structure has a formation energy of −0.720 eV per atom and 16.8 Å³ per atom, and is listed with 12 atoms in its primitive cell. On its own mesh of k-points, that structure's gap is zero in r²SCAN.", "No lower state came from starting with parallel or opposed spins."]}, "run_times": {"relaxation_and_ground_state": ["The learned potential PET-MAD, first guess at the structure, which DFT may not use (6 atoms): 18 s on 4 vCPUs (AMD EPYC).", "r²SCAN single point, 12 runs: from 5 s (6 atoms, 324 k-points, light settings) to 26 s (12 atoms, 162 k-points, spin-polarised, light settings) on 4 vCPUs (AMD EPYC), summing to 2.6 min.", "r²SCAN relaxation (6 atoms, 384 k-points, 5 steps): 15 s on 4 vCPUs (AMD EPYC).", "r²SCAN relaxation (6 atoms, 864 k-points, 6 steps): 10 s on 16 vCPUs (AMD EPYC).", "r²SCAN single point with band energies (6 atoms, 432 k-points, bands at 205 k-points): 20 s on 4 vCPUs (AMD EPYC).", "r²SCAN single point with density of states (6 atoms, 243 k-points, 1,944-point k-mesh for the density of states): 5 s on 4 vCPUs (AMD EPYC).", "r²SCAN+SOC single point with density of states (6 atoms, 243 k-points, 1,944-point k-mesh for the density of states): 16 s on 16 vCPUs (AMD EPYC).", "Together these used 21 vCPU-minutes."]}}